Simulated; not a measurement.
{"formula": "RuAsSe", "space_group": "P2_1", "property": "point defect", "of": {"defect": "N on Se's site", "site": ["Se", "2a", 0.1603, 0.3748, 0.5672]}, "method": {"name": "HSE06 supercell at one k-point, with the atoms held where r²SCAN left them after a search in PBEsol, and corrected for its size", "program": "VASP 6.6.1, with our DFT code for the band gap and the permittivities, and pydefect 0.10.1 for the correction"}, "notes": ["This method has missed carriers that trap themselves on low-spin Co in its oxides, so it may miss one on Ru here, and a level near a band edge may in truth be deeper.", "Only the nearest neighbours are listed, so longer bonds may be left out."], "caution": "Some of these results are doubtful; see the notes after them.", "values": {"host_band_gap_eV": 1.69, "stable_charges": [1, 0, -1], "transition_levels": [{"charges": "+1/0", "above_valence_band_eV": 0.38, "below_conduction_band_eV": 1.31}, {"charges": "0/-1", "above_valence_band_eV": 0.53, "below_conduction_band_eV": 1.16}]}, "structure": {"cell": {"a": 6.12, "b": 6.09, "c": 6.201, "beta": 112.98}, "sites": [["Ru", "2a", 0.2243, 0, 0.4571], ["Ru", "2a", 0.2247, 0.4985, 0.9591], ["As", "2a", 0.1553, 0.1397, 0.0737], ["As", "2a", 0.3501, 0.6332, 0.3758], ["Se", "2a", 0.1603, 0.3748, 0.5672], ["Se", "2a", 0.3461, 0.8808, 0.8799]], "relaxed_in": "r²SCAN", "starting_structure": "a calculated one from the Open Quantum Materials Database"}, "ground_state": {"method": "r²SCAN", "program": "our DFT code", "energy_above_hull_meV_per_atom": 33, "magnetic_order": "none"}, "notes_on_the_results": {"notes": ["Charges from +3 to −1 were calculated, in a supercell of 72 atoms whose images lie 11.5 Å apart. There, at one mean-value k-point, away from Γ, VASP relaxed 17 defect structures with PBEsol, and then, with r²SCAN, the best at each charge that the defect held. A relaxation stops, often at its first step in the second functional, once it is predicted to gain under 4 meV more in the first or 8 meV in the second, and that gain is counted. One that runs out of steps may have up to 50 meV left. The size correction (after Kumagai and Oba) uses a static permittivity of 23 to 26 by axis. Of two sites it is on the one that is lowest at a charge of −1, by 0.66 eV in PBEsol. Its other charges were started only there, and on another site its levels may differ.", "VASP then ran HSE06 on four of the defect's structures and on the perfect cell, with the atoms held. Those are the states that were stable in r²SCAN or might become so, and the hybrid hasn't tested any other charge. The valence-band top is the perfect cell's highest level, moved by r²SCAN's step from its k-point to the true top, and the gap of 1.7 eV is HSE06's by our DFT code.", "As the Fermi level rises through the gap, the defect's charge goes from +1 to 0, then −1. (+1/0) lies 0.38 eV above the valence-band top and 1.31 eV below the conduction-band bottom. (0/−1) lies 0.53 eV above the valence-band top and 1.16 eV below the conduction-band bottom.", "Counting from the valence-band top, the study from r²SCAN's energies, in the same gap, has (+1/0) at 0.47 eV; (0/−1) at 0.58 eV. Not all of that study's levels are settled.", "At a charge of −1, it has 1 As at 2.12 Å and 3 Ru at 2.15 to 2.52 Å, where Se had 3 Ru at 2.42 to 2.46 Å and 1 As at 2.51 Å. At a charge of 0, with one unpaired electron and 68% of the atoms' spin on one Ru and one N, it has 2 Ru at 2.03 to 2.06 Å and 1 As at 2.13 Å, where Se had 3 Ru at 2.42 to 2.46 Å and 1 As at 2.51 Å (of which 1 Ru is now 2.80 Å away), and lies 0.4 Å off the site. At a charge of +1, it has 2 Ru at 1.94 to 1.99 Å and 1 As at 2.13 Å, where Se had 3 Ru at 2.42 to 2.46 Å and 1 As at 2.51 Å (of which 1 Ru is now 3.09 Å away), and lies 0.6 Å off the site.", "At a charge of +2, HSE06 leaves a force of 0.7 eV/Å, net of any in the perfect cell, on an atom of a localised state that misses being stable by 0.01 eV, so that state might gain up to some tenths of an eV by relaxing.", "The charge 0 is stable by only 0.08 eV, which is within this method's error, so it may not be stable at all.", "The remaining notes are on the crystal's structure and ground state.", "The crystal lies 33 meV per atom above another structure of this formula, one from our own calculations in space group P2_1/c.", "At its size, the gap in r²SCAN is typically 20 to 40% too narrow, by our tests, and can be under half the real one."], "on_the_method": {"known_error": "Only two deep acceptors' levels were checked, which were 0.06 and 0.13 eV deeper than measured."}}, "run_times": {"this_property": ["Our DFT code, r²SCAN single point (12 atoms, 48 k-points): 19 s on 4 vCPUs (Intel Xeon).", "Our DFT code, HSE06 single point with band energies (12 atoms, 72 k-points, bands at 6 k-points): 4.7 min on 16 vCPUs (Intel Xeon).", "Our DFT code, r²SCAN single point with band energies (12 atoms, 96 k-points, bands at 4 k-points): 29 s on 4 vCPUs (Intel Xeon).", "Our DFT code, r²SCAN DFPT Γ-point phonons, permittivity and Born charges with their ground state (12 atoms, 5×5×5 k-mesh, further k-points of its own for the field's response): 3.1 min on 16 vCPUs (Intel Xeon).", "pydefect, finite-size charge corrections, 21 runs: 1 to 3 s each on 4 vCPUs, summing to 49 s.", "Its runs, timed or not, include those on the perfect crystal, and the semilocal search for the defect's structures."]}}